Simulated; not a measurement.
{"material": "ZrO2 with Ca on 6.25% of the cation sites and W on 6.25% of the cation sites, stress-free", "wanted": "its permittivity, stiffness and piezoelectric constants", "series": ["Fluorite oxides with 2 Ca on cation sites and 2 W on cation sites, in a cell of 32 formula units, stress-free: the host changes", "ZrO2 with 2 X on cation sites and 2 W on cation sites, in a cell of 32 formula units, stress-free: the element X changes", "ZrO2 with n Ca on cation sites and n W on cation sites, in a cell of 32 formula units, stress-free: the number n changes"], "method": "Plane-wave PAW DFT in our DFT code, at 0 K, in a neutral periodic cell of 32 formula units, Zr28Ca2W2O64, with a smooth cutoff centred at 570 eV (510 in HSE06). Structures were searched with the learned potential PET-MAD, and relaxed on the forces of r²SCAN+rVV10. The cations are in one fixed quasi-random arrangement. The search for the tetragonal phase leans against forms in which Hf and Zr lose their eighth bond, so such a form can lie lower. The cell's edges are relaxed and its angles held, but for the monoclinic one. Values in r²SCAN, PBEsol, LDA and HSE06 are each relaxed again in that functional, on its own lattice. Gaps are between the last filled and the first empty level on four k-points that include Γ, after a search for lower electronic states. Optical permittivities and Born charges are by perturbation theory, on k-points that our DFT code refines. The ions' harmonic response, the stiffness and the Berry phases are by finite differences on the k-point (¼, ¼, ¼), and in HSE06 on those four points.", "definitions": "Permittivities are relative and at fixed strain, stiffnesses are at fixed field, and piezoelectric constants are the proper ones. All are those of one domain, with no part from moving walls, hopping defects or a change of phase. Axes 1, 2 and 3 are x, y and z, which lie along or near each cell's a, b and c. In the polar phase a is the long axis, and c points along the polarisation as counted from the fluorite structure. The tetragonal phase has a cell like the fluorite's, and its fourfold axis is that of its largest shift, which is usually a. d33f is along c, with the plane across it clamped. A mean is a third of the trace. The effective polar frequency is that at which one vibration with all the Born charges' strength would give the ions' part of the permittivity. The shifts are means along axis 3, for a field or a strain along it, and linearity is tested only there. Coordinations are Hoppe's effective ones.", "known_errors": ["Mean errors of r²SCAN+rVV10 against measurements at room temperature, with marks that were set beforehand: monoclinic and polar fluorites' static permittivity, 17% on 4 values (mark 25%); bulk yttria-stabilised zirconia's static permittivity, 21% on 4 values (mark 20%) and 44% on 1 change with doping, which misses; doped tetragonal and cubic films' static permittivity, 41% on 6 values (mark 25%), which misses; yttria-stabilised zirconia's optical permittivity, 9% on 1 value (mark 10%).", "For HfO2 and its alloys alone, the sizes were off by these amounts: static permittivity −31 to +145% (8 values).", "For ZrO2 and its alloys alone, the sizes were off by these amounts: static permittivity −11 to +27% (6 values); optical permittivity +9% (1 value).", "Laboratories differ by up to about half on these permittivities. Stiffnesses, piezoelectric constants, strained films and uncompensated vacancies weren't checked against measurements.", "Against denser k-meshes, in one or two doped cells, the semilocal permittivities, stiffnesses and e33 moved by 0.2% at most, and the shears' e by under 2%, but the one k-point splits tetragonal HfO2's two equal principal values by up to 6%.", "In 16 polar cells VASP, along our DFT code's patterns of shifts, differed on average by 2.9% in the ions' part of ε33, 3.7% in e33 and 0.6% in C33.", "In 3 doped hafnias, the standard deviation between two or three quasi-random arrangements was 0 to 2% in the monoclinic phase's mean static permittivity, 1 to 5% in the polar one's, 18 to 39% in the tetragonal one's and 7 to 43% in e33.", "In 5 doped zirconias, the standard deviation between two or three quasi-random arrangements was 0 to 1% in the monoclinic phase's mean static permittivity, 1 to 10% in the polar one's, 2 to 7% in the tetragonal one's and 3 to 32% in e33."], "doubts": ["Some of these results are doubtful; see the notes after them."], "phases": {"polar orthorhombic (Pca2₁)": {"mean_static_permittivity": {"r²SCAN+rVV10": 26.6, "r²SCAN": 27.9, "PBEsol": 27.9, "LDA": 25.7, "HSE06": 27.1}, "static_permittivity_11_22_33": {"r²SCAN+rVV10": [22.2, 28.5, 29.0], "r²SCAN": [22.7, 30.3, 30.9], "PBEsol": [23.6, 30.6, 29.5], "LDA": [22.1, 28.0, 27.1], "HSE06": [21.8, 29.4, 30.2]}, "mean_optical_permittivity": {"r²SCAN+rVV10": 5.1, "r²SCAN": 5.07, "PBEsol": 5.57, "LDA": 5.57, "HSE06": 4.69}, "e33_C_per_m2": {"r²SCAN+rVV10": -1.82, "r²SCAN": -1.77, "PBEsol": -1.64, "LDA": -1.82, "HSE06": -1.73}, "e31_C_per_m2": {"r²SCAN+rVV10": -2.08, "r²SCAN": -2.64, "PBEsol": -1.9, "LDA": -1.38, "HSE06": -2.91}, "e32_C_per_m2": {"r²SCAN+rVV10": -1.96, "r²SCAN": -2.09, "PBEsol": -1.78, "LDA": -1.65, "HSE06": -2.07}, "e15_C_per_m2": {"r²SCAN+rVV10": -0.27, "r²SCAN": -0.37, "PBEsol": -0.27, "LDA": -0.16, "HSE06": -0.41}, "e24_C_per_m2": {"r²SCAN+rVV10": 0.76, "r²SCAN": 0.74, "PBEsol": 0.79, "LDA": 0.81, "HSE06": 0.62}, "d33_pm_per_V": {"r²SCAN+rVV10": -3.1, "r²SCAN": -2.4, "PBEsol": -2.8, "LDA": -3.8, "HSE06": -2.2}, "d31_pm_per_V": {"r²SCAN+rVV10": -4.2, "r²SCAN": -7.3, "PBEsol": -3.9, "LDA": -1.4, "HSE06": -9.2}, "d32_pm_per_V": {"r²SCAN+rVV10": -2.9, "r²SCAN": -2.9, "PBEsol": -2.7, "LDA": -2.6, "HSE06": -2.5}, "d15_pm_per_V": {"r²SCAN+rVV10": -3.4, "r²SCAN": -5.1, "PBEsol": -3.5, "LDA": -1.9, "HSE06": -6.2}, "d24_pm_per_V": {"r²SCAN+rVV10": 9.4, "r²SCAN": 9.3, "PBEsol": 10.4, "LDA": 9.9, "HSE06": 7.5}, "d33f_pm_per_V": {"r²SCAN+rVV10": -5.23, "r²SCAN": -5.07, "PBEsol": -4.85, "LDA": -5.21, "HSE06": -4.81}, "C11_C22_C33_GPa": {"r²SCAN+rVV10": [334, 362, 352], "r²SCAN": [295, 355, 354], "PBEsol": [326, 351, 342], "LDA": [372, 372, 353], "HSE06": [277, 365, 365]}, "C23_C13_C12_GPa": {"r²SCAN+rVV10": [118, 99, 128], "r²SCAN": [115, 84, 109], "PBEsol": [118, 101, 128], "LDA": [128, 122, 153], "HSE06": [116, 75, 100]}, "C44_C55_C66_GPa": {"r²SCAN+rVV10": [82, 80, 115], "r²SCAN": [79, 71, 108], "PBEsol": [76, 76, 110], "LDA": [81, 85, 121], "HSE06": [82, 68, 107]}, "Hill_bulk_and_shear_moduli_GPa": {"r²SCAN+rVV10": [192, 100], "r²SCAN": [178, 96], "PBEsol": [190, 95], "LDA": [211, 102], "HSE06": [173, 96]}, "gap_eV": {"r²SCAN+rVV10": 2.98, "r²SCAN": 3.02, "PBEsol": 2.61, "LDA": 2.58, "HSE06": 4.19}, "lattice_constants_A": {"r²SCAN+rVV10": [5.271, 5.067, 5.092], "r²SCAN": [5.29, 5.079, 5.107], "PBEsol": [5.258, 5.057, 5.082], "LDA": [5.21, 5.021, 5.04], "HSE06": [5.276, 5.065, 5.094]}, "what_explains_them_in_r²SCAN+rVV10": {"volume_per_cation_site_A3": 34.0, "density_g_per_cm3": 6.145, "by_element": {"Ca": {"coordination": 6.7, "bond_A": 2.3, "bader_charge_e": 1.59, "mean_born_charge_e": 2.58, "shift_against_O_pm_per_MV_per_cm": 0.93, "shift_against_O_pm_per_percent_of_strain": -1.77}, "Zr": {"coordination": 6.6, "bond_A": 2.142, "bader_charge_e": 2.69, "mean_born_charge_e": 5.4, "shift_against_O_pm_per_MV_per_cm": 1.01, "shift_against_O_pm_per_percent_of_strain": -1.25}, "W": {"coordination": 6.2, "bond_A": 1.968, "bader_charge_e": 3.13, "mean_born_charge_e": 6.73, "shift_against_O_pm_per_MV_per_cm": 0.87, "shift_against_O_pm_per_percent_of_strain": -1.29}, "O": {"coordination": 3.2, "bond_A": 2.126, "bader_charge_e": -1.32, "mean_born_charge_e": -2.65}}, "largest_shear_stress_that_the_held_shape_leaves_GPa": 0.4, "anions'_mean_polar_shift_A": 0.281, "effective_polar_frequency_per_cm": 294, "ions'_part_of_the_permittivity_33": {"linear": 24.0, "between fields of ±1 MV/cm": 24.0}, "with_the_ions_clamped": {"e33_C_per_m2": 0.64, "C33_GPa": 422}, "ions'_part_of_e33_C_per_m2": {"linear": -2.46, "between strains of ±0.5%": -2.46}}}, "tetragonal (P4₂/nmc)": {"mean_static_permittivity": {"r²SCAN+rVV10": 44.7, "r²SCAN": 44.1, "PBEsol": 44.8, "LDA": 36.1, "HSE06": 44.0}, "static_permittivity's_principal_values": {"r²SCAN+rVV10": [22.1, 45.5, 66.7], "r²SCAN": [21.5, 49.6, 61.3], "PBEsol": [24.3, 50.3, 59.9], "LDA": [27.3, 35.8, 45.1], "HSE06": [21.5, 47.2, 63.2]}, "mean_optical_permittivity": {"r²SCAN+rVV10": 5.06, "r²SCAN": 5.02, "PBEsol": 5.53, "LDA": 5.58, "HSE06": 4.66}, "Hill_bulk_and_shear_moduli_GPa": {"r²SCAN+rVV10": [132, 53]}, "gap_eV": {"r²SCAN+rVV10": 3.21, "r²SCAN": 3.33, "PBEsol": 2.84, "LDA": 2.61, "HSE06": 4.54}, "lattice_constants_A": {"r²SCAN+rVV10": [5.23, 5.105, 5.094], "r²SCAN": [5.268, 5.113, 5.107], "PBEsol": [5.212, 5.094, 5.083], "LDA": [5.11, 5.072, 5.038], "HSE06": [5.26, 5.097, 5.093]}, "share_of_Hf_and_Zr_with_eight_bonds_of_those_that_vacancies_allow": {"r²SCAN+rVV10": 0.89, "r²SCAN": 0.71, "PBEsol": 0.86, "LDA": 0.96, "HSE06": 0.68}, "what_explains_them_in_r²SCAN+rVV10": {"volume_per_cation_site_A3": 34.01, "density_g_per_cm3": 6.143, "by_element": {"Ca": {"coordination": 7.6, "bond_A": 2.358, "bader_charge_e": 1.6, "mean_born_charge_e": 2.54, "shift_against_O_pm_per_MV_per_cm": 1.6}, "Zr": {"coordination": 6.5, "bond_A": 2.146, "bader_charge_e": 2.69, "mean_born_charge_e": 5.45, "shift_against_O_pm_per_MV_per_cm": 2.35}, "W": {"coordination": 4.8, "bond_A": 1.867, "bader_charge_e": 3.12, "mean_born_charge_e": 6.65, "shift_against_O_pm_per_MV_per_cm": 0.35}, "O": {"coordination": 3.1, "bond_A": 2.117, "bader_charge_e": -1.33, "mean_born_charge_e": -2.67}}, "anions'_mean_tetragonal_shift_along_a_b_c_A": [0.27, 0.1, 0.02], "effective_polar_frequency_per_cm": 217, "ions'_part_of_the_permittivity_33": {"linear": 53.2, "between fields of ±1 MV/cm": 52.7}}}, "monoclinic (P2₁/c)": {"mean_static_permittivity": {"r²SCAN+rVV10": 20.9, "r²SCAN": 21.5, "PBEsol": 21.9, "LDA": 20.4, "HSE06": 20.8}, "static_permittivity's_principal_values": {"r²SCAN+rVV10": [16.8, 22.4, 23.6], "r²SCAN": [17.4, 22.9, 24.2], "PBEsol": [17.7, 23.1, 24.8], "LDA": [16.6, 21.5, 23.2], "HSE06": [17.0, 21.9, 23.5]}, "mean_optical_permittivity": {"r²SCAN+rVV10": 4.96, "r²SCAN": 4.91, "PBEsol": 5.38, "LDA": 5.39, "HSE06": 4.54}, "Hill_bulk_and_shear_moduli_GPa": {"r²SCAN+rVV10": [154, 87]}, "gap_eV": {"r²SCAN+rVV10": 2.95, "r²SCAN": 2.92, "PBEsol": 2.55, "LDA": 2.56, "HSE06": 4.04}, "lattice_constants_A": {"r²SCAN+rVV10": [5.277, 5.129, 5.238], "r²SCAN": [5.329, 5.156, 5.228], "PBEsol": [5.291, 5.132, 5.215], "LDA": [5.228, 5.087, 5.186], "HSE06": [5.329, 5.155, 5.198]}, "what_explains_them_in_r²SCAN+rVV10": {"angles_deg": [90.0, 90.0, 99.0], "volume_per_cation_site_A3": 35.01, "density_g_per_cm3": 5.968, "by_element": {"Ca": {"coordination": 6.7, "bond_A": 2.289, "bader_charge_e": 1.58, "mean_born_charge_e": 2.57, "shift_against_O_pm_per_MV_per_cm": 0.47}, "Zr": {"coordination": 6.6, "bond_A": 2.139, "bader_charge_e": 2.68, "mean_born_charge_e": 5.33, "shift_against_O_pm_per_MV_per_cm": 0.61}, "W": {"coordination": 6.3, "bond_A": 1.972, "bader_charge_e": 3.14, "mean_born_charge_e": 6.9, "shift_against_O_pm_per_MV_per_cm": 0.66}, "O": {"coordination": 3.3, "bond_A": 2.128, "bader_charge_e": -1.32, "mean_born_charge_e": -2.63}}, "largest_shear_stress_that_the_held_shape_leaves_GPa": 1.0, "effective_polar_frequency_per_cm": 337, "ions'_part_of_the_permittivity_33": {"linear": 17.2, "between fields of ±1 MV/cm": 17.2}}}}, "changes": {"from": "ZrO2, stress-free", "the polar phase's mean static permittivity": {"r²SCAN+rVV10": 1.6, "r²SCAN": 2.1, "PBEsol": 1.5, "LDA": 1.2, "HSE06": 2.3, "methods_agree_on_the_sign": "yes"}, "the polar phase's e33, in C/m²": {"r²SCAN+rVV10": -0.16, "r²SCAN": -0.29, "PBEsol": -0.08, "LDA": -0.04, "HSE06": -0.32, "methods_agree_on_the_sign": "yes"}, "the polar phase's d33 with its plane clamped, in pm/V": {"r²SCAN+rVV10": -0.8, "r²SCAN": -1.17, "PBEsol": -0.56, "LDA": -0.45, "HSE06": -1.25, "methods_agree_on_the_sign": "yes"}, "the tetragonal phase's mean static permittivity": {"r²SCAN+rVV10": -4.0, "r²SCAN": -12.7, "PBEsol": -6.7, "LDA": -4.1, "HSE06": -8.3, "methods_agree_on_the_sign": "yes"}, "the monoclinic phase's mean static permittivity": {"r²SCAN+rVV10": 1.1, "r²SCAN": 1.4, "PBEsol": 1.3, "LDA": 0.9, "HSE06": 1.6, "methods_agree_on_the_sign": "yes"}}, "r²SCAN+rVV10_structure_of_the_polar_phase": {"cell_A": [[10.542, 0.0, 0.0], [0.0, 10.133, 0.0], [0.0, 0.0, 10.184]], "fractional_positions": {"Ca": "0.9870 0.9913 0.9973; 0.4855 0.4973 0.4999", "Zr": "0.9826 0.9909 0.5007; 0.0156 0.7586 0.7494; 0.0130 0.7609 0.2507; 0.9881 0.4919 0.9990; 0.9867 0.4917 0.4997; 0.0167 0.2546 0.7456; 0.0195 0.2575 0.2481; 0.7658 0.9893 0.7549; 0.7670 0.9909 0.2496; 0.7380 0.7619 0.0068; 0.7312 0.7618 0.5034; 0.7669 0.4949 0.2468; 0.7321 0.2542 0.0042; 0.7374 0.2556 0.4968; 0.4847 0.9906 0.9980; 0.4860 0.9939 0.5050; 0.5104 0.7578 0.7449; 0.5148 0.7610 0.2502; 0.4850 0.4939 0.0008; 0.5121 0.2591 0.7504; 0.2628 0.9883 0.7511; 0.2598 0.9904 0.2441; 0.2332 0.7560 0.9974; 0.2336 0.7585 0.4979; 0.2663 0.4884 0.7499; 0.2675 0.4941 0.2513; 0.2309 0.2548 0.0007; 0.2372 0.2591 0.5015", "W": "0.7674 0.4878 0.7501; 0.5151 0.2629 0.2539", "O": "0.8622 0.8418 0.8686; 0.8802 0.8562 0.6244; 0.8663 0.8588 0.3772; 0.8715 0.8461 0.1325; 0.9274 0.5767 0.8067; 0.8093 0.5843 0.5857; 0.9302 0.5926 0.3236; 0.8156 0.5861 0.0665; 0.8521 0.3615 0.8663; 0.8852 0.3584 0.6251; 0.8623 0.3611 0.3740; 0.8871 0.3571 0.1205; 0.9242 0.0954 0.8052; 0.8122 0.0904 0.5667; 0.9279 0.0967 0.3252; 0.8076 0.0950 0.0784; 0.6164 0.8793 0.8749; 0.6315 0.9069 0.6261; 0.6164 0.8972 0.3759; 0.6304 0.8990 0.1240; 0.6894 0.6344 0.8128; 0.5706 0.6783 0.5744; 0.6813 0.6565 0.3252; 0.5710 0.6590 0.0701; 0.6194 0.3990 0.8709; 0.6525 0.3925 0.6350; 0.6098 0.3808 0.3631; 0.6310 0.3894 0.1274; 0.6725 0.1506 0.8350; 0.5652 0.1678 0.5683; 0.6740 0.1640 0.3124; 0.5568 0.1661 0.0855; 0.3662 0.8560 0.8747; 0.3831 0.8595 0.6253; 0.3659 0.8679 0.3734; 0.3868 0.8551 0.1220; 0.4344 0.5918 0.8229; 0.3077 0.6006 0.5828; 0.4263 0.5982 0.3059; 0.3156 0.5840 0.0650; 0.3686 0.3566 0.8805; 0.3761 0.3474 0.6309; 0.3720 0.3442 0.3646; 0.3947 0.3498 0.1317; 0.4321 0.0897 0.8183; 0.3169 0.0881 0.5654; 0.4414 0.1086 0.3115; 0.3167 0.0856 0.0656; 0.1239 0.8842 0.8670; 0.1313 0.8928 0.6224; 0.1123 0.8967 0.3732; 0.1407 0.8818 0.1292; 0.1722 0.6467 0.8265; 0.0588 0.6630 0.5665; 0.1800 0.6585 0.3227; 0.0615 0.6589 0.0698; 0.1112 0.3859 0.8752; 0.1326 0.3964 0.6238; 0.1188 0.3941 0.3755; 0.1384 0.4005 0.1236; 0.1815 0.1562 0.8214; 0.0682 0.1607 0.5683; 0.1862 0.1573 0.3222; 0.0752 0.1673 0.0817"}}, "notes_on_the_results": {"doubts": ["In r²SCAN and HSE06 the tetragonal cell has distorted with the cell's own period, and only 68 to 71% of the Hf and Zr that could have eight bonds keep them. That can halve its permittivity. The other methods are in a less distorted form."]}, "run_times": ["one phase's search with PET-MAD, and its r²SCAN+rVV10 relaxations in our DFT code, 6 runs (96 atoms): 138 to 528 s each on 8 vCPUs (AMD EPYC, Intel Xeon).", "r²SCAN+rVV10 relaxations and responses to fields and strains, for 3 phases, in our DFT code (96 atoms): 15,886 s on 16 vCPUs (Intel Xeon).", "the phases relaxed again in r²SCAN, in our DFT code, with steps from PET-MAD (96 atoms): 171 s on 8 vCPUs (Intel Xeon).", "r²SCAN relaxations and responses to fields and strains, for 3 phases, in our DFT code (96 atoms): 3,488 s on 16 vCPUs (Intel Xeon).", "the phases relaxed again in PBEsol, in our DFT code, with steps from PET-MAD (96 atoms): 93 s on 8 vCPUs (AMD EPYC).", "PBEsol relaxations and responses to fields and strains, for 3 phases, in our DFT code (96 atoms): 4,465 s on 16 vCPUs (Intel Xeon).", "the phases relaxed again in LDA, in our DFT code, with steps from PET-MAD (96 atoms): 199 s on 8 vCPUs (Intel Xeon).", "LDA relaxations and responses to fields and strains, for 3 phases, in our DFT code (96 atoms): 1,425 s on 16 vCPUs (Intel Xeon).", "HSE06 relaxations and responses to fields and strains, for 3 phases, in our DFT code (96 atoms): 15,324 s on 16 vCPUs (Intel Xeon)."]}